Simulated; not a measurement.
{"formula": "HgPbP14", "space_group": "Pnma", "property": "point defect", "of": {"defect": "Hg vacancy"}, "method": {"name": "r²SCAN supercell at one k-point, searched from several starting structures in PBEsol, corrected for its size, and set against HSE06's band edges", "program": "VASP 6.6.1, with our DFT code for the band edges and the permittivity, and pydefect 0.10.1 for the correction"}, "notes": ["Charges from +2 to −2 were calculated, in a supercell of 64 atoms whose images lie 9.9 Å apart. There, at one mean-value k-point, away from Γ, VASP relaxed 16 defect structures with PBEsol, and then, with r²SCAN, the best at each charge that the defect held. A relaxation stops, often at its first step in the second functional, once it is predicted to gain under 4 meV more in the first or 8 meV in the second, and that gain is counted. One that runs out of steps may have up to 50 meV left. The size correction (after Kumagai and Oba) uses a static permittivity of 11.0 to 18.9 by axis.", "Two or more of the vacancy's holes can bond the anions around it in many ways, and the search began from few of those. In our tests on cations' vacancies a wider one lowered some states by over 1 eV, and changed the stable charges of 25 of 38, mostly by adding a positive one low in the gap. So at the charges that hold that many holes the energy may be too high, and a stable charge or a level may be missing or wrong.", "Only the nearest neighbours are listed, so longer bonds may be left out."], "caution": "Some of these results are doubtful; see the notes after them.", "values": {"host_band_gap_eV": 2.04, "stable_charges": [0, -2], "further_charges_may_be_stable": true, "transition_levels": [{"charges": "0/-2", "above_valence_band_eV": 0.93, "below_conduction_band_eV": 1.11}], "formation_energy_with_fermi_level_at_valence_band_top_eV": {"0": 0.98, "-1": 1.95, "-2": 2.83}, "formation_energy_with_fermi_level_in_mid_gap_eV": 0.79, "growth_for_these_energies": {"favours_the_defect": "most", "chemical_potentials_from_elements_at_0_K_eV": {"Hg": -0.55}, "in_equilibrium_with": ["elemental P", "solid PbP₇ from the Materials Project"]}, "opposite_growth": {"chemical_potentials_from_elements_at_0_K_eV": {"Hg": 0.0}, "in_equilibrium_with": ["elemental Hg"], "adds_to_formation_energy_eV": 0.55}, "capture_of_a_carrier": {"charge_before": 0, "captures": "electron", "zero_phonon_line_eV": 1.07, "relaxation_energy_eV": 0.55, "mean_phonon_energy_meV": 17, "huang_rhys_factor": 31.9, "classical_barrier_to_nonradiative_capture_eV": 0.13, "emission_peak_if_radiative_eV": 0.53, "emission_width_at_300_K_eV": 0.4}}, "structure": {"cell": {"a": 13.229, "b": 9.874, "c": 11.041}, "sites": [["Hg", "4c", 0.1851, 0.25, -0.0004], ["Pb", "4c", 0.3256, 0.25, 0.5917], ["P", "4c", 0.0279, 0.25, 0.8395], ["P", "4c", 0.0887, 0.25, 0.3936], ["P", "4c", 0.3276, 0.25, 0.8464], ["P", "4c", 0.4502, 0.25, 0.2233], ["P", "8d", 0.0249, 0.5766, 0.8472], ["P", "8d", 0.0799, 0.5784, 0.4107], ["P", "8d", 0.0598, 0.0831, 0.7128], ["P", "8d", 0.1387, 0.0484, 0.1357], ["P", "8d", 0.1788, 0.0771, 0.326]], "relaxed_in": "r²SCAN", "starting_structure": "a measured one from the Crystallography Open Database"}, "ground_state": {"method": "r²SCAN", "program": "our DFT code", "energy_above_hull_meV_per_atom": 0, "magnetic_order": "none"}, "notes_on_the_results": {"notes": ["Aligned by the mean electrostatic potential, HSE06's valence-band top lies 0.27 eV below r²SCAN's, and its conduction-band bottom 0.19 eV above r²SCAN's, whose gap is 1.59 eV with the supercell's settings. These values leave out spin–orbit coupling, which narrows the ground state's gap by 0.03 eV. Unless it is said below, a deep level stays put while those edges move, so its depth changes by that edge's shift.", "The level (0/−2) takes more than one electron at once, but there the charge −1 lies 0.04 eV higher, so near that a negative U isn't shown. It isn't clear whether one of its orbitals shifts with a band edge from r²SCAN to HSE06, which leaves its donor level (between 1.71 and 2.04 eV below the conduction-band bottom) unsettled.", "At a charge of 0, one P atom nearby moves 1.0 Å, and then has 3 P at 2.25 to 2.33 Å, while 2 other P atoms move 0.6 to 0.8 Å. At a charge of −2, its 4 nearest P (at first 2.53 to 2.73 Å away) move about 0.1 Å inwards.", "At a charge of 0 the defect can capture an electron from the conduction-band bottom, which frees 1.07 eV. The atoms then move, by 6.6 amu^½ Å in mass-weighted distance, and give 0.55 eV to phonons, so the emission peaks at 0.53 eV. Of that relaxation, 0.03 eV is the correction for the cell's size, mostly for the ions' polarisation beyond it. The motion and its forces are only those within the cell. By the forces that set off that motion, the phonons' mean energy is 17 meV, and so the Huang–Rhys factor is 32. That makes the band 0.23 eV wide at half its height in the cold, and 0.40 eV at 300 K. The two states' parabolas cross 0.13 eV up, which is the classical barrier to capture without light. Any error in HSE06's gap passes into these energies. This capture is at the level (0/−1), 0.97 eV above the valence-band top and 1.07 eV below the conduction-band bottom. That isn't among the levels above, since the state at a charge of −1 misses being stable by 0.04 eV where it comes nearest. In that state, with one unpaired electron and 62% of the atoms' spin on two P, its 4 nearest P (at first 2.53 to 2.73 Å away) move about 0.15 Å inwards. Stiff modes rule the phonons' mean energy, so the Huang–Rhys factor is a lower bound. In our tests in GaN, this method's emission peaks were 0.15 to 0.9 eV too low.", "These further numbers aren't settled. A state at a charge of +1 isn't counted, since a carrier is too loosely held for this method to be trusted on its energy. If it is counted, then by r²SCAN's own states, at +2, +1, 0, −1 and −2, (+1/0) lies 0.13 eV above the valence-band top. A carrier in a wide orbital is counted from its band edge there, and moves with it from r²SCAN to HSE06. The energy of so spread a hole depends on the cell. At its one k-point, the perfect crystal's highest filled level lies 0.13 eV below the valence-band top.", "With the Fermi level less than 0.62 eV below the conduction-band bottom its energy is below zero, so it would form until it had pushed the Fermi level back.", "The remaining notes are on the crystal's structure and ground state.", "The crystal's relaxation moved far from the starting structure.", "Its volume ends 6% larger than in the measured structure from which it began, which is beyond the usual error.", "Spin–orbit coupling narrows the gap in r²SCAN little, if at all. In our tests on such compounds of Pb, Bi or Po, that gap was typically 20 to 30% narrower than HSE06's, which may itself be too wide."], "on_the_method": {"known_error": "This sort of defect wasn't checked systematically, but donors' levels deeper than 0.1 eV were 0.4 eV from measured ones on average, and anion vacancies' 0.6 eV; formation energies were 0.5 eV off for Schottky and Frenkel pairs, nearly all in halides, and a like calculation of neutral oxygen vacancies was 0.8 eV off."}}, "run_times": {"this_property": ["Our DFT code, r²SCAN single point (64 atoms, 8 k-points): 16 s on 16 vCPUs (AMD EPYC).", "Our DFT code, HSE06 single point with band energies (64 atoms, 4 k-points, bands at 2 k-points): 8.0 min on 32 vCPUs (AMD EPYC).", "Our DFT code, r²SCAN single point with band energies (64 atoms, 3×3×3 k-mesh, bands at 4 k-points): 22 s on 16 vCPUs (AMD EPYC).", "Our DFT code, r²SCAN DFPT Γ-point phonons, permittivity and Born charges with their ground state (64 atoms, 18 k-points, further k-points of its own for the field's response): 14 min on 16 vCPUs (AMD EPYC).", "pydefect, finite-size charge corrections, 19 runs: 2 to 3 s each on 4 vCPUs, summing to 40 s.", "Its runs, timed or not, include those on the perfect crystal, and any on an element, but not those behind its hull of competing phases."]}}